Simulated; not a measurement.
{"step": "CHCHC* → CHC* + CH*", "covered_by": "O*, 6 in the cell, or 5.5 a nm²", "face": "Ir(211)", "about": "Part of a network of reactions for the thermal atomic layer deposition of Ir on itself. The slab was cut from the crystal at rev-vdW-DF2's lattice (a = 3.859 Å), and is 8.5 Å thick, with its lowest 50% of atoms held. It has (111) terraces three atoms wide, between (100) steps. In rev-vdW-DF2's tests of this slab with Cl, CO and an adatom, a finer k-mesh than the energies' moved an energy of adsorption by up to 0.008 eV (0.4%), a wider cell (where the site was the same) by 0.009 eV (0.5%), and more held layers by 0.02 eV (1.2%), where the percentages are of those energies' mean size.", "method": "Plane-wave PAW DFT in our DFT code. rev-vdW-DF2 made the structures and vibrations, from starts that learned potentials proposed, and r²SCAN+rVV10, optB88-vdW and RPBE are single points on those structures. optB88-vdW is close kin to rev-vdW-DF2, so their agreement shows little. RPBE has no dispersion, so it binds large fragments too weakly, to the slab and to each other. A star marks what is adsorbed. Energies are electronic, with no zero-point energy unless they say so. PET-MAD ran with D3 dispersion. The slab is Ir72, with its lowest 36 atoms held, in a cell of 1.09 nm² by 25 Å, with a dipole correction. Its k-mesh is 2×2 shifted for structures and 3×3 shifted for energies, which are extrapolated from a Gaussian smearing of 0.2 eV. Each energy had a search for lower electronic states. rev-vdW-DF2's also tested for a magnet, and the other methods have spin only where it found one. In a bond or a structure the slab's atoms are marked (s) and the layer's (l), and z is from the slab's highest atom under the layer alone. Atoms count as bonded within 1.22 times the sum of their covalent radii plus 0.1 Å, and hollows of different stacking aren't told apart. Wavenumbers are with the slab held still, so by the reduced mass the stretch of a bond to one of its atoms is too low, by up to about half where that atom is much the lighter. The layer is held still too, so the stretch of a heavy atom's bond to one of its light atoms can be several times too low. The layer's copies are spectators, and whatever the equation names is added to them. Every structure has that same count, which stay whole on the slab but are arranged anew, and its energy is taken against the layer alone, as its own search arranged it, which needn't be the lowest way. What is added can squeeze the spectators into the rest of a small cell, which can cost more than on a wide face at this coverage. Only a metal atom that is added, bare or in a complex, may bond to spectators, and not if one of its ligands is their like. Any other bond to one counts as another species, and so as another step. Whether such a layer would form, or last at a process's temperature, isn't tested here. Each reactant and product is at its lowest found, in a cell of its own with the whole layer.", "the_layer_alone_in_rev-vdW-DF2": {"copies_by_their_bonds": {"O to 2 Ir": 4, "O to 3 Ir": 2}}, "search": "The learned potential PET-MAD began 18 scans and 40 guesses with the bonds half made, tried tops in 64 further arrangements of the spectators, and refined the lowest. DFT tried 3 of its lowest paths, and a lower one may exist. Moves between sites, of the spectators too, are taken to be faster than the step.", "known_errors": ["Against 15 barriers of small molecules on Ru, Rh, Ir and NiAl, derived from measurements (three are those of functionals that match molecular beams, one of them RPBE), the mean absolute error was 0.41 eV (46% of the mean size) in rev-vdW-DF2, 0.50 (55%) in r²SCAN+rVV10, 0.35 (39%) in optB88-vdW and 0.16 (18%) in RPBE. On average rev-vdW-DF2 put the 7 from the gas 0.56 eV (77%) too low, the 5 splittings on the surface 0.29 eV (31%) too low and the 3 recombinations 0.28 eV (22%) too high. In rev-vdW-DF2, 29 differences between them of over 0.2 eV (0.87 on average) were 58% off, and 86% had the right sign. So rev-vdW-DF2 missed our pass mark (0.2 eV and 25%, with differences under 50% off and 85% right in sign). RPBE met it. Trends between faces are barely tested. No measured case had a halogen, a precursor or a large ligand, or was on Mo or a silicide.", "That check is of clean faces. Among spectators only two values were checked, water's binding among O on Ru and CO's barrier to burning among O on Rh (with 0.44 of a layer, against the measured 0.5), and the mean absolute error was 0.18 eV (20% of the mean size) in rev-vdW-DF2, 0.33 (37%) in r²SCAN+rVV10, 0.18 (21%) in optB88-vdW and 0.27 (30%) in RPBE. These are too few for a pass.", "A lower arrangement may exist. A fragment that is no step's reactant has seldom had such a start.", "Of 161 random states and tops on covered faces, a search twice as long from another seed found one lower by over 0.1 eV for 29 (18%), by 1.12 eV at most, and only a higher one for 25. It found one for 1 of the 2 that had none.", "In 14 random cases with no spin in the narrower cells, VASP's r²SCAN+rVV10 gave the saddles' heights over their two ends within 0.008 eV of this program's on average (1.0% of their mean size), and 0.04 eV at worst."], "outcome": "The top is a saddle that was converged on DFT's forces, with a negative curvature along its mode. DFT relaxations from its two sides gave the structures before and after it. Those could stop at 0.05 eV/Å, so either may be a shelf and no true minimum.", "top_above_the_reactants_eV": {"covered": {"rev-vdW-DF2": 1.45, "r²SCAN+rVV10": 1.42, "optB88-vdW": 1.49, "RPBE": 1.52, "range": "0.10 eV, 7% of their mean size (0.07 eV without RPBE)"}, "clean": {"rev-vdW-DF2": 1.4, "r²SCAN+rVV10": 1.37, "optB88-vdW": 1.43, "RPBE": 1.45}}, "top_above_the_products_eV": {"covered": {"rev-vdW-DF2": 1.75, "r²SCAN+rVV10": 1.67, "optB88-vdW": 1.72, "RPBE": 2.04, "range": "0.37 eV, 21% of their mean size (0.08 eV without RPBE)"}, "clean": {"rev-vdW-DF2": 1.56, "r²SCAN+rVV10": 1.6, "optB88-vdW": 1.53, "RPBE": 1.6}}, "reaction_energy_eV": {"covered": {"rev-vdW-DF2": -0.3, "r²SCAN+rVV10": -0.25, "optB88-vdW": -0.23, "RPBE": -0.52, "range": "0.29 eV, 89% of their mean size (0.07 eV without RPBE)", "signs": "agree"}, "clean": {"rev-vdW-DF2": -0.16, "r²SCAN+rVV10": -0.22, "optB88-vdW": -0.1, "RPBE": -0.15}}, "rise_of_the_top_from_the_clean_face_eV": {"rev-vdW-DF2": 0.79, "r²SCAN+rVV10": 0.79, "optB88-vdW": 0.79, "RPBE": 0.73, "range": "0.06 eV, 8% of their mean size (0.00 eV without RPBE)", "signs": "agree"}, "rates": {"about": "By transition-state theory, at kT/h over the highest in free energy of the top and the two sides, with no tunnelling, diffusion or count of equivalent paths. Where two fragments meet, a constant is per site, and is to be multiplied by both coverages. The adsorbate's atoms vibrate harmonically on a rigid slab, with imaginary modes and those under 50 cm⁻¹ raised to that, which understates the entropy of what is loosely bound. They leave out the layer's own vibrations and the entropy of its arrangements.", "°C": [200, 300, 400], "forward": {"rev-vdW-DF2_zero_point_change_to_the_top_eV": -0.08, "rev-vdW-DF2_prefactor_over_the_top_at_300_°C_per_s": "1.0e+13", "log10_rate_constant_per_s": {"rev-vdW-DF2": [-1.6, 1.0, 2.8], "r²SCAN+rVV10": [-1.3, 1.2, 3.0], "optB88-vdW": [-2.1, 0.6, 2.5], "RPBE": [-2.4, 0.4, 2.3], "range": [1.1, 0.8, 0.7], "range_without_RPBE": [0.8, 0.6, 0.5]}}, "backward": {"rev-vdW-DF2_zero_point_change_to_the_top_eV": 0.0, "rev-vdW-DF2_prefactor_over_the_top_at_300_°C_per_s": "7.7e+12", "log10_rate_constant_per_s": {"rev-vdW-DF2": [-5.8, -2.5, -0.2], "r²SCAN+rVV10": [-5.0, -1.9, 0.3], "optB88-vdW": [-5.5, -2.3, 0.0], "RPBE": [-8.9, -5.1, -2.4], "range": [3.9, 3.2, 2.7], "range_without_RPBE": [0.8, 0.6, 0.5]}}}, "in_rev-vdW-DF2": {"apart": {"CHCHC*": "C to 3 Ir; C to 1 Ir; C to 2 Ir", "CH*": "C to 3 Ir", "CHC*": "C to 3 Ir; C to 2 Ir"}, "along_the_path": {"before": {"eV_against_the_top_on_the_structures_mesh": -1.46, "parting_C2–C4_Å": 1.43, "bonded": "C to 3 Ir; C to 1 Ir; C to 2 Ir"}, "top": {"eV_against_the_top_on_the_structures_mesh": 0.0, "parting_C2–C4_Å": 2.06, "bonded": "C to 3 Ir; C to 2 Ir (×2)"}, "after": {"eV_against_the_top_on_the_structures_mesh": -0.18, "parting_C2–C4_Å": 2.64, "bonded": "C to 3 Ir; C to 2 Ir (×2)"}}, "at_the_top": {"bonds_to_the_slab_Å": {"C1–Ir(s)": [1.95, 2.01, 2.17], "C2–Ir(s)": [2.07, 2.2], "C4–Ir(s)": [1.89, 1.98]}, "own_bonds_Å": {"C1–C2": 1.41, "C2–H3": 1.1, "C4–H5": 1.1}, "bader_charge_e": -0.53, "bader_charges_e": {"C1": -0.34, "C2": -0.19, "H3": 0.12, "C4": -0.26, "H5": 0.14}, "work_function_eV": {"the_layer_alone": 6.39, "with_it": 6.07}, "wavenumbers_cm-1": "340i 237 385 468 538 589 637 693 736 864 925 1079 1230 3034 3043", "to_the_nearest_spectators_Å": ["C4–O(l) 2.69", "C2–O(l) 2.76", "C4–O(l) 2.98"], "structure_Å": "C1 0.00 0.00 -0.02; C2 -1.25 0.08 0.63; H3 -1.47 0.80 1.42; C4 -1.40 -1.84 1.36; H5 -1.19 -1.70 2.43; Ir(s) -1.48 0.54 -1.51; Ir(s) 0.69 -1.28 -1.40; Ir(s) 1.14 1.37 -0.83; Ir(s) -2.81 -1.19 0.14; Ir(s) -0.74 -3.03 0.05; O(l) 0.43 -3.81 1.42; O(l) -3.88 -0.12 1.44; O(l) -4.11 -2.81 0.59"}}, "run_times": ["a search for a fragment's layers with the learned potential PET-MAD (94 atoms): 4,144 s on 16 vCPUs (AMD EPYC).", "anneals by molecular dynamics, and relaxations with a learned potential, and not DFT (78 atoms): 86 s on one shared H100.", "relaxations with a learned potential, and not DFT (78 atoms): 1 s on one shared H100.", "rev-vdW-DF2 relaxation of a slab in our DFT code, 4 runs (78 atoms): 64 to 98 s each on 16 vCPUs (AMD EPYC).", "rev-vdW-DF2 single point on a slab in our DFT code, with a search for lower electronic states, 3 runs (78 to 83 atoms): 34 to 434 s each on 16 vCPUs (AMD EPYC, Intel Xeon).", "a search for a fragment's poses with the learned potential PET-MAD (77 atoms): 539 s on 16 vCPUs (Intel Xeon).", "a search for a step's saddles with the learned potential PET-MAD, 2 runs (77 to 83 atoms): 334 to 1,197 s each on 16 vCPUs (AMD EPYC, Intel Xeon).", "a search for a fragment's poses among spectators with the learned potential PET-MAD (83 atoms): 414 s on 16 vCPUs (Intel Xeon).", "rev-vdW-DF2 search for a saddle and its ends in our DFT code, with the learned potential PET-MAD choosing the steps (83 atoms): 762 s on 16 vCPUs (AMD EPYC).", "r²SCAN+rVV10 single point on a slab in our DFT code, with a search for lower electronic states, 2 runs (78 to 83 atoms): 156 to 249 s each on 16 vCPUs (AMD EPYC).", "optB88-vdW single point on a slab in our DFT code, with a search for lower electronic states, 2 runs (78 to 83 atoms): 55 to 65 s each on 16 vCPUs (AMD EPYC).", "RPBE single point on a slab in our DFT code, with a search for lower electronic states, 2 runs (78 to 83 atoms): 61 to 90 s each on 16 vCPUs (AMD EPYC, Intel Xeon).", "rev-vdW-DF2 force constants of an adsorbate by finite differences in our DFT code (83 atoms): 940 s on 16 vCPUs (Intel Xeon)."]}